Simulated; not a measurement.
{"material": "amorphous Si₁O₁.₂₂N₀.₅₂ on monolayer MoS₂", "family": "amorphous insulators on monolayer channels", "design": {"channel": "MoS2", "host": "Si", "guest": null, "share": 0.3, "nitrogen": 0.3}, "what": "one periodic stack of amorphous Si₁O₁.₂₂N₀.₅₂ and monolayer MoS₂, with two interfaces", "formula": "Mo12H8N26O61S24Si48", "method": "A stack is periodic, with one perfect trigonal prismatic sheet of 12 formula units between the two faces of a film of the insulator. The film was melted and quenched alone by the learned potential PET-MAD, with every mass set to 25 u, and four hydrogens on each face, which extra anions balance (two H₂O in an oxide). Restraints kept it within 21 Å, the anions apart, and each hydrogen on an anion near its face. That potential, with D3's dispersion, laid the sheet on the film and set the stack's height. Then r²SCAN+rVV10 relaxed its atoms for up to about eight steps at Γ, and r²SCAN at one other k-point lined up the sheet and the film's middle by the potentials at their atoms. The insulator's edges are medians over 6 cells of the glass alone, which PET-MAD quenched and r²SCAN relaxed. They are from PBE0 with 1/ε∞ of exact exchange, in one snapshot of PET-MAD's zero-point and 300 K vibrations. The sheet is cut from the 2H crystal, as r²SCAN+rVV10 relaxes that. Its edges are the free sheet's in HSE06, each moved as spin–orbit coupling moves r²SCAN's. The code is our DFT code, but for the crystal, the spin–orbit shifts and the glass's ε∞, which are VASP's.", "check_against_measurements": {"summary": "This method failed its check, against 20 barriers for holes by photoemission on MoS₂ and WS₂ of one or more layers. A change of insulator was 1.31 eV off (root mean square), where 0.5 was allowed and predicting no change gives 1.28. The values were 1.0 eV off, and the worst, one each of TiO₂ and ZnO, 2.5 eV. Three changes of channel on silica were 0.95 eV off, against 0.57. Six conduction edges by internal photoemission were from 0.4 eV too low to 1.4 eV too high. These figures are from before hydrogen was tethered to the anions in the melt. The channel's gap, which the barrier for electrons subtracts, is unchecked, as are the density, the permittivity and the bonds.", "properties": {}}, "caveats": ["The barriers rest on the dipoles of the film's faces, which the potential and the assumed amount of hydrogen set, and the standard errors leave that out. The potential feels no long-range field, and nothing keeps a film unpolarised. So a stack's barriers are for the film's middle, between faces whose own can differ by 2 eV. An insulator that is grown on a sheet may meet it quite differently, and its screening of the sheet's gap isn't included.", "A stack has a gap if r²SCAN gives it over 0.3 eV at its one k-point. The others are averaged in, and the mean is unsound if they are the majority.", "By our own rule, a cell is partly crystallised if its cations' strongest Bragg peak is over half a perfect crystal's. Glassy ones have 0.15 to 0.4 of it, and some lie between.", "The hybrid's gaps of these glasses can miss those of real films by about 2 eV either way. Silica's is 9.9 eV against a measured 8.9 (Afanas'ev and Stesmans, 2000).", "The quick quench leaves defects in some films, such as molecules of water, or silicon with under four anions."], "against_photoemission": "This very pair wasn't compared. In the check's SiO₂ on monolayer MoS₂, the insulator's conduction edge over the channel's valence edge is 1.41 eV above one group's measured value. In the check's SiO₂ on multilayer MoS₂, the insulator's conduction edge over the channel's valence edge is 0.97 eV above one group's measured value. Nitrogen moves the valence edge, and this design may miss by another amount.", "this_stack": {"electron_barrier_ev": 3.043, "hole_barrier_ev": 1.444, "r2scan_gap_at_one_k_point_ev": 1.581}, "mean_of_all_stacks": {"electron_barrier_ev": 2.7, "hole_barrier_ev": 1.786, "percent_with_a_gap": 62.5}, "partly_crystallised": false, "strongest_bragg_peak_of_the_cations": 0.232, "closest_pair_across_without_hydrogen": {"atoms": "S–O", "angstrom": 3.0}, "hydrogens_on_no_anion": 0, "oxygens_with_two_or_more_hydrogens": 0, "silicons_with_under_four_anions": 3, "quench_ps": 14.1, "structure_from_learned_potential": {"lattice_angstrom": [[11.0, 0.0, 0.0], [-5.5, 9.526, 0.0], [0.0, 0.0, 27.294]], "sites_fractional": [["Mo", 0.1496, 0.6464, 0.0522], ["S", 0.8157, 0.3135, 0.9952], ["S", 0.8164, 0.3129, 0.1092], ["Mo", 0.3184, 0.9797, 0.0512], ["S", 0.9812, 0.6445, 0.9955], ["S", 0.9828, 0.6468, 0.1092], ["Mo", 0.1499, 0.1465, 0.0512], ["S", 0.8159, 0.8128, 0.9948], ["S", 0.8171, 0.8137, 0.1089], ["Mo", 0.3166, 0.4796, 0.052], ["S", 0.9825, 0.1465, 0.9946], ["S", 0.9831, 0.1467, 0.1086], ["Mo", 0.4834, 0.8131, 0.0522], ["S", 0.1484, 0.4787, 0.9959], ["S", 0.1494, 0.4794, 0.109], ["Mo", 0.4832, 0.313, 0.0517], ["S", 0.1499, 0.9786, 0.9944], ["S", 0.1505, 0.9779, 0.1071], ["Mo", 0.6502, 0.6466, 0.0521], ["S", 0.3173, 0.3139, 0.9946], ["S", 0.3168, 0.3132, 0.1085], ["Mo", 0.8168, 0.9797, 0.0518], ["S", 0.4837, 0.6468, 0.9954], ["S", 0.4832, 0.6465, 0.109], ["Mo", 0.6497, 0.1467, 0.0521], ["S", 0.3174, 0.8123, 0.9949], ["S", 0.3171, 0.8139, 0.1089], ["Mo", 0.8156, 0.4791, 0.0525], ["S", 0.4842, 0.147, 0.9945], ["S", 0.483, 0.1467, 0.1086], ["Mo", 0.9816, 0.8115, 0.0515], ["S", 0.6504, 0.4802, 0.9951], ["S", 0.649, 0.4797, 0.1092], ["Mo", 0.9819, 0.3123, 0.0518], ["S", 0.6498, 0.9799, 0.9953], ["S", 0.6505, 0.9802, 0.109], ["N", 0.2585, 0.5676, 0.8873], ["N", 0.0691, 0.7074, 0.7961], ["O", 0.0012, 0.8952, 0.7489], ["O", 0.3107, 0.6409, 0.3275], ["O", 0.0442, 0.7068, 0.5047], ["Si", 0.4823, 0.3762, 0.6381], ["N", 0.0477, 0.5114, 0.5672], ["O", 0.0927, 0.8795, 0.2523], ["O", 0.6119, 0.5299, 0.6543], ["O", 0.8298, 0.4588, 0.3413], ["Si", 0.7375, 0.5329, 0.3288], ["Si", 0.7085, 0.8296, 0.7562], ["Si", 0.4586, 0.0412, 0.2673], ["Si", 0.0821, 0.8687, 0.7928], ["Si", 0.1777, 0.6485, 0.7782], ["Si", 0.4944, 0.8791, 0.7879], ["O", 0.237, 0.547, 0.6373], ["Si", 0.1108, 0.4221, 0.5328], ["N", 0.6327, 0.0866, 0.2528], ["Si", 0.122, 0.4257, 0.8571], ["O", 0.5794, 0.3996, 0.3304], ["O", 0.6957, 0.284, 0.8467], ["Si", 0.3519, 0.9052, 0.4396], ["O", 0.3719, 0.0513, 0.4594], ["N", 0.6937, 0.1825, 0.6912], ["N", 0.363, 0.8705, 0.276], ["Si", 0.3645, 0.6532, 0.4799], ["Si", 0.6076, 0.0657, 0.3918], ["Si", 0.9603, 0.591, 0.5478], ["O", 0.4661, 0.1319, 0.3155], ["Si", 0.24, 0.2321, 0.3497], ["Si", 0.1432, 0.4897, 0.6871], ["Si", 0.9958, 0.0635, 0.4284], ["N", 0.5118, 0.191, 0.7615], ["O", 0.3609, 0.085, 0.2326], ["O", 0.8636, 0.5502, 0.865], ["O", 0.3463, 0.3658, 0.663], ["O", 0.9318, 0.764, 0.4305], ["O", 0.1906, 0.8199, 0.4231], ["Si", 0.8468, 0.3961, 0.866], ["Si", 0.8363, 0.2615, 0.6512], ["O", 0.5362, 0.711, 0.4722], ["Si", 0.5084, 0.2449, 0.3579], ["Si", 0.2184, 0.6183, 0.5873], ["N", 0.8957, 0.8916, 0.6581], ["O", 0.3328, 0.7589, 0.7978], ["O", 0.9729, 0.6994, 0.6838], ["N", 0.2715, 0.5622, 0.4271], ["N", 0.0825, 0.682, 0.3192], ["Si", 0.0531, 0.9936, 0.6285], ["Si", 0.4313, 0.2174, 0.5439], ["O", 0.126, 0.7217, 0.898], ["O", 0.8083, 0.4704, 0.5282], ["Si", 0.0299, 0.1731, 0.5988], ["N", 0.6397, 0.842, 0.2783], ["O", 0.4819, 0.4895, 0.7406], ["O", 0.8095, 0.2294, 0.5193], ["O", 0.6921, 0.0622, 0.3446], ["Si", 0.3056, 0.1488, 0.4478], ["N", 0.2227, 0.7681, 0.6058], ["O", 0.4426, 0.9378, 0.3888], ["Si", 0.2572, 0.7449, 0.3084], ["O", 0.6393, 0.9193, 0.6568], ["O", 0.9448, 0.6792, 0.5922], ["O", 0.5361, 0.0138, 0.8249], ["O", 0.1232, 0.4979, 0.8042], ["Si", 0.9953, 0.7682, 0.2939], ["Si", 0.2505, 0.5106, 0.3657], ["O", 0.4928, 0.9309, 0.7314], ["O", 0.7316, 0.6436, 0.368], ["Si", 0.0884, 0.4807, 0.4293], ["N", 0.5938, 0.8058, 0.7961], ["Si", 0.8083, 0.9837, 0.6671], ["O", 0.1982, 0.4077, 0.7221], ["N", 0.3541, 0.216, 0.3882], ["O", 0.832, 0.6378, 0.2829], ["O", 0.0425, 0.3935, 0.4779], ["Si", 0.3091, 0.9505, 0.6119], ["Si", 0.3238, 0.3733, 0.7209], ["N", 0.1761, 0.1296, 0.2981], ["O", 0.8848, 0.0647, 0.2922], ["O", 0.5803, 0.2298, 0.5318], ["O", 0.7736, 0.3108, 0.6055], ["N", 0.16, 0.931, 0.6399], ["N", 0.8813, 0.1391, 0.6347], ["N", 0.666, 0.0298, 0.4438], ["O", 0.3622, 0.249, 0.4954], ["O", 0.7, 0.4385, 0.7253], ["O", 0.5072, 0.2602, 0.6661], ["O", 0.9755, 0.3964, 0.675], ["O", 0.0643, 0.1445, 0.3723], ["N", 0.7447, 0.7078, 0.7321], ["Si", 0.6091, 0.2701, 0.7113], ["Si", 0.3527, 0.1611, 0.7847], ["Si", 0.0025, 0.0406, 0.318], ["O", 0.1205, 0.1561, 0.6451], ["N", 0.107, 0.2903, 0.5581], ["O", 0.4512, 0.9966, 0.642], ["O", 0.4202, 0.1874, 0.8413], ["Si", 0.6332, 0.5406, 0.7142], ["Si", 0.8611, 0.7948, 0.3847], ["O", 0.2937, 0.398, 0.3464], ["Si", 0.0392, 0.7149, 0.4469], ["Si", 0.5792, 0.8774, 0.4795], ["N", 0.9633, 0.3605, 0.8833], ["N", 0.4028, 0.8288, 0.4818], ["Si", 0.2032, 0.0531, 0.2455], ["Si", 0.014, 0.6983, 0.8562], ["O", 0.7042, 0.951, 0.521], ["O", 0.1625, 0.3025, 0.8504], ["Si", 0.0679, 0.7521, 0.6331], ["N", 0.9947, 0.5625, 0.4194], ["Si", 0.5668, 0.0043, 0.6807], ["O", 0.942, 0.1334, 0.4665], ["O", 0.8017, 0.9792, 0.7287], ["O", 0.608, 0.2164, 0.3945], ["Si", 0.742, 0.31, 0.5478], ["Si", 0.5508, 0.1669, 0.821], ["Si", 0.7115, 0.0146, 0.29], ["O", 0.1418, 0.1123, 0.2044], ["N", 0.0697, 0.431, 0.3665], ["O", 0.0028, 0.8418, 0.8473], ["O", 0.8529, 0.9273, 0.4077], ["Si", 0.9075, 0.7946, 0.7043], ["N", 0.2818, 0.5772, 0.5331], ["O", 0.9995, 0.0177, 0.5754], ["O", 0.4602, 0.3436, 0.5809], ["O", 0.3391, 0.0603, 0.5671], ["O", 0.1717, 0.6264, 0.7191], ["O", 0.1329, 0.0624, 0.4479], ["N", 0.9623, 0.8723, 0.3338], ["O", 0.283, 0.2389, 0.7561], ["Si", 0.9915, 0.5323, 0.3575], ["Si", 0.7909, 0.098, 0.4893], ["O", 0.2387, 0.9963, 0.7877], ["H", 0.5372, 0.7842, 0.2696], ["H", 0.6888, 0.7859, 0.2816], ["H", 0.1398, 0.0821, 0.171], ["H", 0.6462, 0.0765, 0.2164], ["H", 0.2957, 0.5456, 0.9179], ["H", 0.3416, 0.6283, 0.8653], ["H", 0.1787, 0.6689, 0.8973], ["H", 0.0837, 0.2088, 0.8524]]}, "structure_after_r2scan": {"lattice_angstrom": [[11.0, 0.0, 0.0], [-5.5, 9.526, 0.0], [0.0, 0.0, 27.294]], "sites_fractional": [["Mo", 0.1204, 0.6229, 0.0493], ["S", 0.7862, 0.2893, 0.992], ["S", 0.7866, 0.2885, 0.1066], ["Mo", 0.2879, 0.9559, 0.0487], ["S", 0.9524, 0.6209, 0.9923], ["S", 0.9535, 0.6228, 0.1065], ["Mo", 0.1205, 0.1231, 0.0484], ["S", 0.7867, 0.7889, 0.9917], ["S", 0.7875, 0.7895, 0.1063], ["Mo", 0.2869, 0.456, 0.0492], ["S", 0.9533, 0.123, 0.9914], ["S", 0.9541, 0.1225, 0.106], ["Mo", 0.4542, 0.7895, 0.0497], ["S", 0.1189, 0.4553, 0.9925], ["S", 0.1201, 0.4557, 0.1065], ["Mo", 0.4536, 0.2892, 0.0487], ["S", 0.1204, 0.9553, 0.9913], ["S", 0.1204, 0.955, 0.105], ["Mo", 0.6209, 0.6226, 0.0493], ["S", 0.2873, 0.2901, 0.9913], ["S", 0.2874, 0.2896, 0.1057], ["Mo", 0.7874, 0.956, 0.049], ["S", 0.4549, 0.6236, 0.9925], ["S", 0.4538, 0.6221, 0.1066], ["Mo", 0.6201, 0.1225, 0.0492], ["S", 0.2886, 0.789, 0.9923], ["S", 0.2872, 0.7899, 0.1066], ["Mo", 0.7865, 0.4555, 0.0496], ["S", 0.4542, 0.1226, 0.9914], ["S", 0.4534, 0.1227, 0.1061], ["Mo", 0.9529, 0.7884, 0.0488], ["S", 0.6211, 0.4563, 0.9918], ["S", 0.6194, 0.4551, 0.1065], ["Mo", 0.9531, 0.2889, 0.0492], ["S", 0.6201, 0.9557, 0.992], ["S", 0.6214, 0.9566, 0.1066], ["N", 0.2583, 0.5676, 0.8884], ["N", 0.0729, 0.7112, 0.796], ["O", 0.0038, 0.9008, 0.7501], ["O", 0.3231, 0.6497, 0.3291], ["O", 0.052, 0.7119, 0.5061], ["Si", 0.4896, 0.3825, 0.6396], ["N", 0.0557, 0.5177, 0.5683], ["O", 0.1037, 0.8862, 0.253], ["O", 0.6181, 0.5364, 0.6558], ["O", 0.8418, 0.4651, 0.3411], ["Si", 0.7501, 0.5403, 0.3294], ["Si", 0.7125, 0.8366, 0.7575], ["Si", 0.4697, 0.0496, 0.2681], ["Si", 0.0882, 0.8735, 0.7924], ["Si", 0.1833, 0.654, 0.7785], ["Si", 0.4995, 0.8861, 0.7894], ["O", 0.2445, 0.552, 0.6382], ["Si", 0.1184, 0.4287, 0.5337], ["N", 0.6439, 0.0945, 0.2535], ["Si", 0.1226, 0.4285, 0.8566], ["O", 0.5919, 0.4071, 0.3311], ["O", 0.6897, 0.2898, 0.8512], ["Si", 0.362, 0.9113, 0.4415], ["O", 0.3834, 0.0587, 0.4604], ["N", 0.7012, 0.1895, 0.6922], ["N", 0.3753, 0.8788, 0.2768], ["Si", 0.375, 0.659, 0.4814], ["Si", 0.6166, 0.0706, 0.3927], ["Si", 0.9671, 0.5961, 0.5491], ["O", 0.4758, 0.1391, 0.3165], ["Si", 0.2524, 0.2397, 0.3504], ["Si", 0.1497, 0.4954, 0.6878], ["Si", 0.0064, 0.0706, 0.429], ["N", 0.5188, 0.1987, 0.7631], ["O", 0.3721, 0.0933, 0.2332], ["O", 0.8643, 0.558, 0.8641], ["O", 0.3521, 0.3702, 0.6639], ["O", 0.9453, 0.7761, 0.4314], ["O", 0.201, 0.8249, 0.4251], ["Si", 0.8456, 0.403, 0.8658], ["Si", 0.8427, 0.2675, 0.6517], ["O", 0.5469, 0.7165, 0.4735], ["Si", 0.5207, 0.2526, 0.3589], ["Si", 0.2262, 0.625, 0.5887], ["N", 0.9004, 0.8976, 0.6591], ["O", 0.3377, 0.7651, 0.7985], ["O", 0.9784, 0.7062, 0.6854], ["N", 0.2817, 0.568, 0.4284], ["N", 0.0952, 0.6914, 0.3204], ["Si", 0.0577, 0.999, 0.6293], ["Si", 0.4387, 0.2236, 0.5453], ["O", 0.1248, 0.7215, 0.8987], ["O", 0.816, 0.4762, 0.5286], ["Si", 0.0357, 0.1784, 0.5988], ["N", 0.6525, 0.8495, 0.2777], ["O", 0.486, 0.4936, 0.7419], ["O", 0.8167, 0.2354, 0.5197], ["O", 0.6985, 0.0646, 0.3452], ["Si", 0.3165, 0.1556, 0.4488], ["N", 0.2296, 0.7743, 0.6071], ["O", 0.4516, 0.9437, 0.3903], ["Si", 0.2711, 0.7548, 0.3102], ["O", 0.6438, 0.9254, 0.6574], ["O", 0.9511, 0.6832, 0.5938], ["O", 0.5389, 0.0194, 0.827], ["O", 0.1301, 0.5035, 0.804], ["Si", 0.0071, 0.7759, 0.2948], ["Si", 0.262, 0.5183, 0.367], ["O", 0.4997, 0.9386, 0.7329], ["O", 0.7464, 0.651, 0.3689], ["Si", 0.0982, 0.4891, 0.4303], ["N", 0.6014, 0.8157, 0.7985], ["Si", 0.8128, 0.9895, 0.6677], ["O", 0.2036, 0.4128, 0.7229], ["N", 0.366, 0.2232, 0.3891], ["O", 0.8444, 0.6455, 0.2835], ["O", 0.0502, 0.4019, 0.4787], ["Si", 0.3147, 0.9565, 0.6133], ["Si", 0.3286, 0.3777, 0.7217], ["N", 0.1874, 0.1375, 0.2985], ["O", 0.8957, 0.0724, 0.2932], ["O", 0.5871, 0.2349, 0.5326], ["O", 0.7799, 0.317, 0.606], ["N", 0.1647, 0.9364, 0.6404], ["N", 0.8864, 0.1445, 0.6348], ["N", 0.6764, 0.035, 0.4445], ["O", 0.3712, 0.2558, 0.4964], ["O", 0.7071, 0.4459, 0.7269], ["O", 0.5144, 0.2667, 0.6678], ["O", 0.9824, 0.403, 0.675], ["O", 0.0764, 0.1531, 0.3729], ["N", 0.7478, 0.7141, 0.7333], ["Si", 0.6168, 0.2773, 0.7129], ["Si", 0.3558, 0.1628, 0.784], ["Si", 0.014, 0.049, 0.3187], ["O", 0.1266, 0.1623, 0.6452], ["N", 0.1126, 0.295, 0.5579], ["O", 0.4565, 0.0038, 0.6437], ["O", 0.4148, 0.1854, 0.8415], ["Si", 0.6381, 0.5461, 0.7159], ["Si", 0.8735, 0.8037, 0.3854], ["O", 0.3045, 0.4053, 0.3472], ["Si", 0.048, 0.721, 0.4482], ["Si", 0.5908, 0.8831, 0.4805], ["N", 0.9623, 0.3657, 0.8811], ["N", 0.415, 0.8353, 0.483], ["Si", 0.2139, 0.0593, 0.246], ["Si", 0.0174, 0.7036, 0.8559], ["O", 0.7167, 0.958, 0.5216], ["O", 0.1608, 0.3034, 0.8507], ["Si", 0.0737, 0.7575, 0.6347], ["N", 0.0025, 0.5694, 0.42], ["Si", 0.573, 0.0114, 0.6821], ["O", 0.9529, 0.142, 0.4666], ["O", 0.8052, 0.9851, 0.7293], ["O", 0.6204, 0.2231, 0.3951], ["Si", 0.7489, 0.3159, 0.5484], ["Si", 0.5508, 0.1714, 0.8231], ["Si", 0.7216, 0.0212, 0.2906], ["O", 0.1484, 0.1124, 0.2042], ["N", 0.0816, 0.4401, 0.3675], ["O", 0.0124, 0.8505, 0.8473], ["O", 0.8633, 0.9361, 0.4074], ["Si", 0.9111, 0.8002, 0.7054], ["N", 0.2895, 0.5842, 0.5342], ["O", 0.0049, 0.0221, 0.5758], ["O", 0.4689, 0.3501, 0.5822], ["O", 0.3454, 0.0663, 0.5682], ["O", 0.1789, 0.633, 0.7193], ["O", 0.1438, 0.0698, 0.4481], ["N", 0.9745, 0.8811, 0.3343], ["O", 0.2859, 0.2414, 0.7562], ["Si", 0.003, 0.5402, 0.3582], ["Si", 0.8017, 0.1054, 0.4899], ["O", 0.2457, 0.9965, 0.784], ["H", 0.5517, 0.7919, 0.2669], ["H", 0.7069, 0.7985, 0.2759], ["H", 0.1314, 0.0675, 0.1724], ["H", 0.6604, 0.0902, 0.217], ["H", 0.2952, 0.5417, 0.9182], ["H", 0.3421, 0.6291, 0.8667], ["H", 0.1774, 0.6685, 0.8981], ["H", 0.0808, 0.2102, 0.8498]]}, "definitions": "The barrier for holes is the channel's valence edge less the insulator's, and that for electrons is the insulator's conduction edge less the channel's. By our own rule, the glass's valence edge passes over one filled level for every 20 anions, which in oxides usually puts it 0.2 to 0.7 eV under the highest, and with nitrogen can put it further. Its conduction edge passes over up to as many empty levels that are spread over fewer than ten atoms.", "run_times": ["r²SCAN and HSE06 on the channel in our DFT code, 2 runs (3 to 12 atoms): 8 to 30 s each on 16 vCPUs (AMD EPYC, Intel Xeon).", "melt, quench and vibrations of the glass with PET-MAD, 6 runs (118 atoms): 2,823 to 2,901 s each on 4 vCPUs (AMD EPYC).", "r²SCAN relaxation of the glass in our DFT code, 6 runs (118 atoms): 81 to 374 s each on 16 vCPUs (AMD EPYC, Intel Xeon).", "levels of the glass in our DFT code, once with HSE06 and twice with dielectric-dependent PBE0, 6 runs (118 atoms): 159 to 203 s each on 16 vCPUs (AMD EPYC).", "melt and quench of the film with PET-MAD, 16 runs (143 atoms): 2,606 to 3,207 s each on 4 vCPUs (AMD EPYC).", "relaxation of the sheet on the film with PET-MAD and D3, 16 runs (179 atoms): 239 to 822 s each on 4 vCPUs (AMD EPYC, Intel Xeon).", "r²SCAN+rVV10 relaxation of the stack in our DFT code, 16 runs (179 atoms): 53 to 170 s each on 16 vCPUs (AMD EPYC, Intel Xeon)."]}